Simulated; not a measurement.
{"formula": "Rb4Ac3NpTe8", "space_group": "R-3m", "property": "Bader charges", "method": {"name": "r²SCAN+rVV10, with Bader's analysis of the density", "program": "our DFT code", "known_error": "In our tests on over 100 crystals, our DFT code's and VASP's mean charges of an element differed by 0.01 e in the median, and by about 0.3 e at most, in perchlorates, where our DFT code's match a calculation with all the electrons."}, "notes": ["A Bader charge is not an oxidation state: in a salt it's usually smaller, and in an alloy it also counts how the atoms share the space.", "Our own script averages the atoms' charges, and gives any maximum of the density on a bond between two like atoms of a non-metal or metalloid to those atoms.", "The values leave out spin–orbit coupling.", "The remaining notes are on the crystal's structure and ground state.", "A partly filled 5f shell has several states in r²SCAN, and a calculation can end in one that is up to 0.1 eV per atom above the lowest, with another gap and another ranking of the magnetic orders.", "The ground state's moments on neptunium are the spins alone, without the orbital moments that spin–orbit coupling brings. The real moments on neptunium, and their order, may be quite different, or they may vanish.", "With moments on an open 5f shell, the gap in r²SCAN+rVV10 was typically one to two thirds of HSE06's in our tests, both without spin–orbit coupling, which may narrow them.", "With spin–orbit coupling a gap in r²SCAN+rVV10 is usually too narrow, so it needn't be nearer the real one than the gap without.", "r²SCAN+rVV10 can choose the wrong magnetic order, or give one to a crystal that really has none."], "caution": "The crystal's structure or ground state is in some doubt; see the notes after the results.", "structure": {"cell": {"a": 9.59, "c": 25.28}, "sites": [["Rb", "3a", 0, 0, 0], ["Rb", "9e", 0.5, 0, 0], ["Ac", "9d", 0.5, 0, 0.5], ["Np", "3b", 0, 0, 0.5], ["Te", "6c", 0, 0, 0.2397], ["Te", "18h", 0.1614, 0.8386, 0.5707]], "relaxed_in": "r²SCAN+rVV10", "starting_structure": "a calculated one from the Alexandria database"}, "values": {"mean_charges_e": {"Rb": 0.79, "Ac": 1.92, "Np": 1.72, "Te": -1.33}, "mean_basin_volumes_Å3": {"Rb": 30.5, "Ac": 27.7, "Np": 25.0, "Te": 55.1}}, "ground_state": {"method": "r²SCAN+rVV10", "program": "our DFT code", "energy_above_hull_meV_per_atom": 7, "magnetic_order": "ferromagnetic", "kind_of_order_is_decided_in_this_method": false}, "notes_on_the_results": {"notes": ["The remaining notes are on the crystal's structure and ground state.", "The magnetic order is undecided, since the states that were compared may fill their orbitals differently."]}, "run_times": {"this_property": ["Our DFT code, r²SCAN+rVV10 single point with Bader charges (16 atoms, 4×4×4 k-mesh, spin-polarised): 2.3 min on 16 vCPUs (Intel Xeon)."]}}